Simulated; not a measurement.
{"formula": "Pb3Bi(PO4)3", "space_group": "Cc", "property": "the band gap in LAK, TASK, mTASK or HLE17, semilocal stand-ins for a hybrid", "method": {"name": "a meta-GGA made for gaps, starting from the crystal as relaxed in r²SCAN", "program": "VASP 6.6.1", "settings": {"functional": "HLE17"}, "run_in": "HLE17", "in_general": "Each meta-GGA is self-consistent on the ground state's structure and magnetic order, without spin–orbit coupling. Against measured gaps, our mean signed errors for s–p semiconductors and for insulators over 4.5 eV were: TASK +0.1 and −0.5 eV, mTASK +0.4 and +0.5, LAK −0.2 and −2.4, HLE17 −0.3 and −1.7, and r²SCAN −0.6 and −2.5. All were low for oxides with empty d shells, and TASK averaged −0.7 in oxides and fluorides. VASP gives the levels, and our own scripts find the band edges. Any check in GPAW calls Libxc through a wrapper of our own for LAK and HLE17, and makes some of its PAW files afresh.", "caveats": ["HLE17's authors scaled its exchange and correlation empirically, partly to match semiconductors' measured band gaps, and this crystal may have been among those used.", "The real crystal is cubic, with Pb and Bi mixed on one site. This is an ordered model of it."]}, "structure": {"cell": {"a": 10.427, "b": 14.722, "c": 9.016, "beta": 125.27}, "sites": [["Pb", "4a", 0, 0.0046, 0], ["Pb", "4a", 0.0809, 0.4289, 0.8598], ["Pb", "4a", 0.108, 0.2524, 0.2051], ["Bi", "4a", 0.3319, 0.168, 0.8545], ["P", "4a", 0.2502, 0.3702, 0.6072], ["P", "4a", 0.3135, 0.0618, 0.4823], ["P", "4a", 0.4455, 0.31, 0.2252], ["O", "4a", 0.0451, 0.1255, 0.6933], ["O", "4a", 0.079, 0.3448, 0.4468], ["O", "4a", 0.1569, 0.0768, 0.2985], ["O", "4a", 0.2546, 0.4041, 0.7708], ["O", "4a", 0.2697, 0.3339, 0.0995], ["O", "4a", 0.2885, 0.073, 0.6358], ["O", "4a", 0.305, 0.4453, 0.5376], ["O", "4a", 0.3518, 0.2837, 0.6595], ["O", "4a", 0.3727, 0.0374, -0.0003], ["O", "4a", 0.44, 0.127, 0.5103], ["O", "4a", 0.4686, 0.2116, 0.1837], ["O", "4a", 0.501, 0.3197, 0.4239]], "relaxed_in": "r²SCAN", "starting_structure": "a calculated one from the Materials Project"}, "values": {"band_gap_in_HLE17_in_eV": 4.61, "excess_of_the_least_direct_gap_over_the_band_gap_in_HLE17_in_eV": 0.07}, "notes_on_the_results": {"notes": ["Band gap in HLE17, by VASP, on the structure that r²SCAN gave: 4.61 eV, indirect, from the zone-boundary point k = (1, 0, −0.5) to a point near k = (0.15, 0.39, 0.13). The least direct gap is 4.67 eV, at a point near k = (0.92, 0.07, −0.47). Here k is in the reciprocal axes of the conventional cell.", "Band gap in r²SCAN itself, by our DFT code in the ground state: 4.29 eV, indirect, from the zone-boundary point k = (1, 0, −0.5) to a point near k = (0.08, 0.5, 0.17)."]}, "run_times": {"this_calculation": ["VASP, HLE17 ground state and band-edge search (38 atoms, 3×3×3 k-mesh): 66 min on 16 vCPUs (AMD EPYC)."]}}